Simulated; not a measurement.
{"formula": "SrCaI2Br2", "space_group": "C2/m", "property": "relaxed structure and formation energy", "method": {"name": "r²SCAN+rVV10", "program": "our DFT code", "known_error": "On layered crystals in our tests, it missed measured formation enthalpies by 0.08 eV per atom and volumes by 1.9% on average. Its competing phases and elements may have used any of our builds. Put on one zero, their energies agreed within 0.13 meV per atom in nine of ten, but about one magnetic run in fifty ended in another state."}, "notes": ["A learned potential took the relaxation's first steps, and DFT finished it. No distortion of lower symmetry was looked for, except any that an order of spins or orbitals brings, so the crystal may be unstable against one.", "The values with spin–orbit coupling rest on a further run, with no atom moved. All the others leave it out. In our tests on six compounds, our DFT code and VASP differed by 0.01 eV per atom on average in the coupling's effect on the formation energy.", "The hull is built from a list of measured and predicted phases of these elements, in the same method. Most of those were relaxed by a learned potential and then loosely by DFT, which in a few left the potential's cell as it was.", "Our list of phases has no other structure of this formula, so none was compared.", "The gap of a halide in r²SCAN+rVV10 is typically 25 to 35% too narrow, by our tests.", "With spin–orbit coupling a gap in r²SCAN+rVV10 is usually too narrow, so it needn't be nearer the real one than the gap without."], "values": {"formation_energy_eV_per_atom": -2.102, "energy_above_hull_meV_per_atom": 42, "cohesive_energy_eV_per_atom": 3.77, "band_gap_eV": 4.25, "gap_is_direct": false, "least_direct_gap_eV": 4.47, "density_g_per_cm3": 3.82, "volume_Å3_per_atom": 39.19, "magnetic_order": "none", "formation_energy_with_spin_orbit_eV_per_atom": -2.09, "band_gap_with_spin_orbit_eV": 4.03, "least_direct_gap_with_spin_orbit_eV": 4.26, "dimensions_of_bonding": 2, "is_polar": false, "nearest_neighbours_Å": {"Ca–Br": 2.9, "Sr–Br": 3.05, "Ca–I": 3.13}, "neighbours": {"Sr": "4 Br at 3.05 Å and 2 I at 3.28 Å [SrBr₄I₂ octahedron, angles 84 to 96°]", "Ca": "2 Br at 2.90 Å and 4 I at 3.13 Å [CaBr₂I₄ octahedron]", "I": "2 Ca at 3.13 Å and 1 Sr at 3.28 Å", "Br": "1 Ca at 2.90 Å and 2 Sr at 3.05 Å"}, "lowest_mixture_of_other_formulas": [{"formula": "SrIBr", "space_group": "Pnma", "share_of_atoms": 0.5, "formation_energy_eV_per_atom": -2.214, "structure_is_from": "our own calculations"}, {"formula": "CaI2", "space_group": "P-3m1", "share_of_atoms": 0.25, "formation_energy_eV_per_atom": -1.849, "structure_is_from": "the Materials Project"}, {"formula": "CaBr2", "space_group": "R-3m", "share_of_atoms": 0.25, "formation_energy_eV_per_atom": -2.298, "structure_is_from": "Alexandria"}], "energy_above_that_mixture_meV_per_atom": 42}, "structure": {"cell": {"a": 15.292, "b": 4.503, "c": 7.777, "beta": 118.59}, "sites": [["Sr", "2a", 0, 0, 0], ["Ca", "2d", 0, 0.5, 0.5], ["I", "4i", 0.1363, 0, 0.7787], ["Br", "4i", 0.3878, 0, 0.713]], "relaxed_in": "r²SCAN+rVV10", "before_relaxation": {"source": "a calculated one, made by putting other elements into a structure from the Materials Project or the Crystallography Open Database and relaxing it with the learned potential PET-OMat", "space_group": "C2/m", "cell": {"a": 16.385, "b": 4.595, "c": 7.936, "beta": 118.5}, "sites": [["Sr", "2a", 0, 0, 0], ["Ca", "2d", 0, 0.5, 0.5], ["I", "4i", 0.127, 0, 0.7762], ["Br", "4i", 0.3975, 0, 0.7178]]}}, "notes_on_the_results": {"notes": ["Through its 2 I and 4 Br, Sr shares edges with 2 Sr and 4 Ca. Through its 4 I and 2 Br, Ca shares edges with 4 Sr and 2 Ca.", "The strongest bonds, judged by their lengths, form layers, and the shortest contact between those is I–Br at 4.12 Å.", "The formation energy is relative to fcc Sr (ferromagnetic in r²SCAN+rVV10, unlike the real metal; the moments lower that metal by about 8 meV per Sr atom), fcc Ca, solid I₂ and solid Br₂.", "The CaBr₂ in the mixture lies 7 meV per atom below a measured form, which is in space group Pnnm (COD 4031227).", "No moments survive from a start with parallel spins.", "The band gap is indirect, from Γ to the zone-boundary point k = (1, 0, 0). The least direct gap lies at Γ. Here k is in the reciprocal axes of the conventional cell."]}, "run_times": {"relaxation_and_ground_state": ["Our DFT code, r²SCAN+rVV10 single point, 2 runs (6 atoms): 4 s (24 k-points) and 13 s (45 k-points, spin-polarised) on 4 vCPUs (Intel Xeon).", "Our DFT code, r²SCAN+rVV10 relaxation, 2 runs (6 atoms, 45 k-points): 13 s (2 steps) and 28 s (7 steps) on 4 vCPUs (Intel Xeon).", "Our DFT code, r²SCAN+rVV10 relaxation (6 atoms, 200 k-points, 2 steps): 11 s on 16 vCPUs (Intel Xeon).", "Our DFT code, r²SCAN+rVV10 single point with band energies (6 atoms, 45 k-points, bands at 104 k-points): 9 s on 16 vCPUs (Intel Xeon).", "Our DFT code, r²SCAN+rVV10 single point with band energies (6 atoms, 45 k-points, bands at 38 k-points): 11 s on 4 vCPUs (Intel Xeon).", "Our DFT code, r²SCAN+rVV10+SOC single point with band energies, 2 runs (6 atoms, 24 k-points): 8 s (bands at 10 k-points) and 18 s (with a search for the band edges over many further k-points) on 16 vCPUs (Intel Xeon).", "Together these used 17 vCPU-minutes."]}}